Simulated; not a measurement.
{"formula": "Bi12SnO20", "space_group": "I23", "property": "point defect", "of": {"defect": "O vacancy", "site": ["O", "8c", 0.1888, 0.1888, 0.1888]}, "method": {"name": "DD-RSH-CAM supercell at one k-point, with the atoms held where r²SCAN left them after a search in PBEsol, and corrected for its size", "program": "VASP 6.6.1, with our DFT code for the band gap and the permittivities, and pydefect 0.10.1 for the correction", "known_error": "Seven anion vacancies' levels were 0.2 eV from measured ones on average."}, "notes": ["In our tests on nine oxides of Zn, Cd or main-group metals, DD-RSH-CAM's gap was always wider than the measured one, by 0.7 eV on average. So this gap may be too wide, and levels may lie nearer one edge or both than is given.", "The remaining notes are on the crystal's structure and ground state.", "With spin–orbit coupling a gap in r²SCAN is usually too narrow, so it needn't be nearer the real one than the gap without."], "caution": "Some of these results are doubtful; see the notes after them.", "values": {"host_band_gap_eV": 4.14, "stable_charges": [2, 0], "further_charges_may_be_stable": true, "transition_levels": [{"charges": "+2/0", "above_valence_band_eV": 2.97, "below_conduction_band_eV": 1.18}]}, "structure": {"cell": {"a": 10.26}, "sites": [["Bi", "24f", 0.0153, 0.1767, 0.3198], ["Sn", "2a", 0, 0, 0], ["O", "8c", 0.1888, 0.1888, 0.1888], ["O", "8c", 0.3894, 0.3894, 0.3894], ["O", "24f", 0.0119, 0.3661, 0.7455]], "relaxed_in": "r²SCAN", "starting_structure": "a calculated one from the Materials Cloud three-dimensional crystals database, as copied in the data set Massive Atomic Diversity"}, "ground_state": {"method": "r²SCAN", "program": "our DFT code", "energy_above_hull_meV_per_atom": 16, "magnetic_order": "none"}, "notes_on_the_results": {"notes": ["Charges from +2 to 0 were calculated, in a supercell of 66 atoms whose images lie 10.3 Å apart. There, at one mean-value k-point, away from Γ, VASP relaxed nine defect structures with PBEsol, and then, with r²SCAN, the best at each charge that the defect held. A relaxation stops, often at its first step in the second functional, once it is predicted to gain under 4 meV more in the first or 8 meV in the second, and that gain is counted. One that runs out of steps may have up to 50 meV left. The size correction (after Kumagai and Oba) uses a static permittivity of 39. Of three sites it is on the one that is lowest at a charge of +2, by 0.14 and 0.21 eV in PBEsol. Its other charges were started only there, and on another site its levels may differ.", "VASP then ran DD-RSH-CAM on three of the defect's structures and on the perfect cell, with the atoms held. Those are the states that were stable in r²SCAN or might become so, and the hybrid hasn't tested any other charge. The valence-band top is the perfect cell's highest level, moved by r²SCAN's step from its k-point to the true top, and the gap of 4.1 eV is DD-RSH-CAM's by our DFT code. These values leave out spin–orbit coupling, which narrows the ground state's gap by 0.28 eV. DD-RSH-CAM's share of exact exchange falls from 100% at short range to 18% at long range, which is the inverse of the crystal's electronic permittivity, and is half way between at 0.4 Å.", "As the Fermi level rises through the gap, the defect's charge seems to go from +2 to 0. (+2/0) lies 2.97 eV above the valence-band top and 1.18 eV below the conduction-band bottom. It takes more than one electron at once (negative U), and there the charge +1 lies 0.26 eV higher. No negative state was found to be stable in the gap.", "Counting from the valence-band top, the study from r²SCAN's energies, in HSE06's gap of 3.5 eV, has (+2/0) at 2.46 eV. That puts (+2/0) 1.06 eV below HSE06's conduction-band bottom.", "At a charge of +2, its 3 nearest Bi (at first 2.23 Å away) move about 0.35 Å outwards. At a charge of 0, its 3 nearest Bi (at first 2.23 Å away) move by up to 0.1 Å outwards and 0.3 Å inwards.", "No run was made at a negative charge, since the search stops where PBEsol shows no level of the defect's own for more electrons, so such a state isn't ruled out.", "The study in r²SCAN has these doubts, which the hybrid hasn't tested. A separate search, for the crystal's neutral vacancies, which our DFT code relaxed from a learned potential's guesses, found this defect lower, with a formation energy at the valence-band top of 0.42 eV at a charge of 0, though perhaps on another site. So a stable charge or a level may be missing or wrong here.", "The remaining notes are on the crystal's structure and ground state.", "The ground state's band edges weren't searched for again with spin–orbit coupling, so its gap with that may be too wide.", "Without spin–orbit coupling, a wide gap in r²SCAN of an oxide of Bi is typically within about 10% of the measured edge of absorption."]}, "run_times": {"this_property": ["Our DFT code, r²SCAN DFPT permittivity and Born charges with their ground state (33 atoms, 3×3×3 k-mesh, further k-points of its own for the field's response): 37 s on 16 vCPUs (AMD EPYC).", "Our DFT code, RPA@r²SCAN dielectric matrix at one q-point with its ground state (33 atoms, 1 k-point, 2,253 empty bands, 100 eV screening cutoff): 71 s on 16 vCPUs (AMD EPYC).", "Our DFT code, DD-RSH-CAM single point (33 atoms, 3×3×3 k-mesh): 1.9 min on 16 vCPUs (AMD EPYC).", "Our DFT code, DD-RSH-CAM's screened stand-in single point with band energies (33 atoms, 3×3×3 k-mesh, bands at 1 k-point): 2.8 min on 16 vCPUs (AMD EPYC).", "Our DFT code, r²SCAN single point (33 atoms, 5×5×5 k-mesh): 16 s on 16 vCPUs (AMD EPYC).", "Our DFT code, HSE06 single point with band energies (33 atoms, 3×3×3 k-mesh, bands at 1 k-point): 96 s on 16 vCPUs (AMD EPYC).", "Our DFT code, r²SCAN single point with band energies (33 atoms, 32 k-points, bands at 4 k-points): 24 s on 4 vCPUs (AMD EPYC).", "Our DFT code, r²SCAN DFPT Γ-point phonons, permittivity and Born charges with their ground state (33 atoms, 3×3×3 k-mesh, further k-points of its own for the field's response): 2.4 min on 16 vCPUs (AMD EPYC).", "pydefect, finite-size charge corrections, 10 runs: 2 to 3 s each on 4 vCPUs, summing to 25 s.", "Its runs, timed or not, include those on the perfect crystal, and the semilocal search for the defect's structures."]}}